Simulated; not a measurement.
{"material": "amorphous SiO₂/largely crystalline HfO₂ with an oxide layer of 50% B and 50% Zr", "family": "dipole layers between amorphous silica and largely crystalline hafnia", "design": {"dopant": "B", "codopant": "Zr", "share": 50}, "added_cations_1e14_per_cm2": {"B": 3.63, "Zr": 3.63}, "method": "Learned potentials made this structure. NEP89 quenched the two films, and PET-MAD relaxed them, and then, with every mass set to 25 u, melted the middle of the stack at 5000 K, held it at 3200 K for 4.5 ps, cooled it to 1400 K in 9 ps and then to 100 K, and relaxed it. r²SCAN at 500 eV (PAW, Γ point, dipole correction) then relaxed it for up to 12 steps, towards 0.12 eV/Å. Atoms tagged 0 stayed where the potentials put them, and those tagged 2 moved as one body. The undoped stacks' and crystalline oxides' values were calculated beforehand in the DFT code, with the same PAW files. A threshold shift is the vacuum step of a blank, which is the same stack with a layer of HfO₂, less this stack's.", "check_against_measurements": "This method missed its check: for six elements, differences between mean shifts were 0.32 V off, where 0.25 was allowed and predicting no change gives 0.44. That supports a large change's direction, and not its size. The other quantities are unchecked. No measured shift was compared for B. No measured shift was compared for Zr.", "limits": "There is no silicon channel, gate metal or fixed charge, and the layer was put at the interface by hand. The potentials have no explicit long-range electrostatics. PET-MAD's energies favour large dipoles more than r²SCAN's do, so it probably exaggerates differences between layers. The slab's free faces can set its gap. The melt's height is fixed by an assumed volume for each oxide, which the added thickness mostly repeats.", "note": "This is one small glass. Its step scatters from glass to glass by 0.6 to 1.2 V, depending on the layer, so only the mean of many is a prediction. A state's shares are as the DFT code divides it among the atoms, and another division would give other shares.", "zero_of_the_shifts": "The blank only adds HfO₂ to HfO₂, which should shift nothing, yet its vacuum step lies 0.26 ± 0.05 V from that of the stack with no layer, for an unknown cause. So the zero of these shifts is unsure by about that much, and those from the blank were mostly more negative than the measured ones. This layer's mean shift is negative from the blank and positive from the stack with no layer, so the calculation doesn't show which way it moves a threshold.", "threshold_shift_of_all_cells_V": {"mean": -0.126, "standard_error": 0.064, "cells": 127, "mean_from_the_stack_with_no_layer": 0.138}, "r2SCAN": {"vacuum_step_hafnia_less_silica_eV": -1.022, "slab_gap_eV": 3.712, "highest_filled_state_shares": {"O": 0.94, "Si": 0.0, "Hf": 0.05, "Zr": 0.01, "B": 0.0}, "lowest_empty_state_shares": {"O": 0.32, "Si": 0.01, "Hf": 0.09, "Zr": 0.56, "B": 0.03}, "threshold_shift_V": -0.254, "largest_force_left_eV_per_angstrom": 0.642, "dopants": {"B": {"effective_coordination_number": 2.98, "oxygen_bond_angstrom": 1.362, "share_of_its_oxygens_on_Si": 0.5, "share_of_its_oxygens_on_Hf": 0.3}, "Zr": {"effective_coordination_number": 5.69, "oxygen_bond_angstrom": 2.119, "share_of_its_oxygens_on_Si": 0.2, "share_of_its_oxygens_on_Hf": 0.8}}, "Si_O_Si_bridges": 42, "oxygens_on_one_Si": 12, "O_O_bonds": 0}, "structure_from_the_learned_potentials": {"cell_angstrom": [10.5, 10.5, 29.0], "elements": "O O O O O O Si O Si Si Si O O O O O Si Si Si O O O O O O Si Si Si O O O Si O O O O Si O O O O Si O O O O Si Si O O Si Si O O Si O O O O O Si Si Si Si O O O Si O O O Si O O Hf O O Hf Hf Hf O O O Hf O O O O Hf O O O Hf O O Hf O O O O Hf O Hf O O Hf O O O O O O Hf Hf Hf O Hf Hf O O O Hf Hf O Hf O O O Hf O Hf O O O O O O O O Hf Hf O O Hf O O Zr O O O O Zr B Zr O B B O O O O O O Zr O B", "tags": "0100011001001011101011011001110111101000011011110111000011000001101010102222111211211221221221212221112212222111221111111222111212112121212222111111111111111111111111", "positions_angstrom": [[2.609, 7.785, 8.397], [8.959, 7.201, 17.917], [5.663, 5.964, 8.614], [4.306, 8.141, 6.448], [8.296, 1.01, 6.285], [7.759, 0.848, 12.769], [8.095, 10.302, 11.591], [8.242, 5.737, 7.608], [5.286, 4.387, 8.547], [8.456, 5.332, 10.79], [10.488, 8.053, 6.562], [6.395, 3.799, 7.538], [5.539, 2.289, 12.113], [2.153, 3.563, 5.828], [5.381, 3.924, 10.101], [1.19, 9.895, 9.582], [2.347, 4.282, 11.867], [8.825, 5.439, 6.122], [1.301, 8.293, 9.222], [3.838, 4.085, 7.885], [4.51, 0.984, 10.164], [3.056, 5.746, 11.818], [0.274, 1.742, 6.118], [7.526, 4.128, 11.385], [5.4, 10.052, 13.059], [6.728, 1.001, 6.615], [0.624, 3.317, 6.363], [5.089, 8.463, 12.952], [7.769, 6.537, 9.912], [9.473, 0.216, 10.858], [6.477, 1.127, 8.243], [5.734, 0.238, 9.401], [3.278, 3.115, 11.23], [8.481, 8.873, 12.278], [5.55, 4.7, 12.957], [6.797, 8.0, 7.632], [0.361, 3.666, 9.562], [1.538, 8.068, 6.044], [9.853, 0.628, 8.313], [2.889, 5.972, 6.373], [6.051, 10.086, 6.191], [2.504, 7.254, 11.873], [0.548, 2.093, 10.007], [4.785, 4.361, 5.468], [3.13, 0.9, 12.471], [1.268, 4.443, 10.653], [4.073, 1.764, 11.489], [0.054, 0.568, 9.734], [9.567, 6.902, 5.824], [9.468, 4.471, 9.862], [0.471, 1.337, 15.483], [7.948, 7.441, 12.788], [9.976, 4.324, 5.793], [4.895, 9.647, 8.513], [7.15, 6.618, 8.426], [6.222, 2.207, 5.631], [1.664, 7.452, 13.269], [1.469, 7.57, 10.658], [7.487, 4.775, 5.359], [0.604, 3.731, 7.917], [3.409, 4.463, 6.351], [5.507, 8.925, 7.194], [6.265, 3.812, 5.918], [5.967, 3.851, 11.629], [3.823, 8.21, 11.949], [0.049, 7.833, 8.214], [6.876, 10.225, 10.456], [2.859, 7.511, 6.813], [8.812, 6.229, 12.101], [9.984, 9.557, 6.213], [8.122, 7.159, 14.391], [9.77, 0.587, 6.706], [8.886, 3.645, 21.627], [1.893, 8.896, 21.634], [7.136, 10.31, 22.112], [3.636, 1.25, 23.641], [3.694, 7.455, 19.699], [2.708, 3.296, 15.274], [1.828, 3.409, 19.531], [5.388, 2.397, 23.215], [0.218, 2.328, 19.387], [9.131, 5.075, 15.114], [3.642, 8.942, 23.592], [3.833, 0.977, 18.169], [5.513, 2.052, 17.975], [1.889, 6.174, 21.824], [7.139, 6.501, 23.636], [0.22, 9.901, 19.928], [7.138, 5.06, 22.111], [1.889, 3.647, 21.63], [1.846, 7.357, 17.951], [5.391, 3.643, 21.628], [3.637, 10.309, 22.115], [1.774, 8.682, 15.26], [8.888, 8.894, 21.63], [8.951, 3.215, 15.955], [0.139, 6.501, 23.638], [5.386, 0.923, 21.826], [7.138, 1.252, 23.637], [0.124, 7.429, 19.852], [5.586, 4.362, 14.91], [2.045, 3.92, 13.409], [8.887, 2.398, 23.212], [3.639, 3.692, 23.586], [5.259, 7.452, 17.577], [1.89, 7.646, 23.216], [1.888, 0.924, 21.826], [0.137, 1.252, 23.639], [3.64, 6.499, 23.637], [4.556, 2.588, 14.667], [1.87, 4.782, 18.016], [3.663, 4.816, 19.945], [0.138, 10.311, 22.115], [3.638, 5.06, 22.11], [7.238, 5.993, 18.149], [4.728, 8.003, 14.492], [5.469, 3.435, 19.51], [5.377, 8.608, 19.54], [7.0, 5.703, 15.933], [0.613, 2.921, 15.955], [2.855, 2.151, 16.966], [5.389, 7.646, 23.212], [1.888, 2.397, 23.214], [0.137, 8.942, 23.59], [8.919, 8.732, 19.436], [3.572, 2.306, 19.66], [7.229, 4.786, 19.864], [8.888, 0.921, 21.824], [1.804, 8.656, 19.599], [5.386, 8.895, 21.627], [7.195, 0.774, 18.354], [7.105, 10.01, 20.034], [5.389, 6.172, 21.822], [8.602, 9.955, 17.965], [7.136, 8.943, 23.587], [0.117, 4.803, 19.979], [7.138, 3.694, 23.588], [6.228, 10.433, 15.643], [0.135, 3.694, 23.585], [0.138, 5.062, 22.111], [8.889, 7.646, 23.215], [8.889, 6.173, 21.824], [3.444, 10.051, 19.79], [8.963, 3.302, 19.452], [6.342, 7.525, 12.477], [5.427, 4.885, 18.073], [0.162, 6.112, 18.365], [3.833, 4.877, 15.798], [1.565, 9.798, 13.153], [7.122, 2.966, 15.018], [1.72, 1.346, 14.338], [3.596, 5.991, 18.24], [8.153, 5.992, 15.126], [6.27, 1.14, 14.032], [8.994, 4.673, 17.855], [2.138, 0.525, 13.298], [1.939, 9.703, 16.148], [8.44, 2.256, 17.646], [9.434, 1.392, 15.08], [0.935, 0.089, 16.434], [3.178, 9.818, 16.767], [7.216, 2.217, 19.854], [5.442, 10.022, 18.071], [5.042, 8.94, 16.19], [7.052, 7.486, 19.536], [1.631, 8.642, 13.901]]}, "structure_after_r2SCAN": {"cell_angstrom": [10.5, 10.5, 29.0], "elements": "O O O O O O Si O Si Si Si O O O O O Si Si Si O O O O O O Si Si Si O O O Si O O O O Si O O O O Si O O O O Si Si O O Si Si O O Si O O O O O Si Si Si Si O O O Si O O O Si O O Hf O O Hf Hf Hf O O O Hf O O O O Hf O O O Hf O O Hf O O O O Hf O Hf O O Hf O O O O O O Hf Hf Hf O Hf Hf O O O Hf Hf O Hf O O O Hf O Hf O O O O O O O O Hf Hf O O Hf O O Zr O O O O Zr B Zr O B B O O O O O O Zr O B", "tags": "0100011001001011101011011001110111101000011011110111000011000001101010102222111211211221221221212221112212222111221111111222111212112121212222111111111111111111111111", "positions_angstrom": [[2.609, 7.785, 8.397], [9.062, 6.864, 17.362], [5.663, 5.964, 8.614], [4.306, 8.141, 6.448], [8.296, 1.01, 6.285], [7.514, 0.658, 12.708], [8.074, 10.245, 11.518], [8.242, 5.737, 7.608], [5.286, 4.387, 8.547], [8.484, 5.271, 10.713], [10.488, 8.053, 6.562], [6.395, 3.799, 7.538], [5.528, 2.32, 12.073], [2.153, 3.563, 5.828], [5.333, 3.923, 10.102], [1.138, 9.855, 9.64], [2.282, 4.199, 11.811], [8.825, 5.439, 6.122], [1.295, 8.274, 9.216], [3.838, 4.085, 7.885], [4.555, 1.017, 10.093], [3.114, 5.579, 11.649], [0.274, 1.742, 6.118], [7.513, 4.152, 11.382], [5.32, 9.58, 13.557], [6.728, 1.001, 6.615], [0.624, 3.317, 6.363], [5.16, 8.041, 12.926], [7.787, 6.512, 9.894], [9.404, 0.354, 10.844], [6.477, 1.127, 8.243], [5.749, 0.219, 9.372], [3.122, 2.969, 11.172], [8.614, 8.82, 12.087], [5.51, 4.704, 12.932], [6.797, 8.0, 7.632], [0.333, 3.611, 9.537], [1.538, 8.068, 6.044], [9.853, 0.628, 8.313], [2.889, 5.972, 6.373], [6.051, 10.086, 6.191], [2.595, 7.091, 11.729], [0.611, 2.058, 9.975], [4.785, 4.361, 5.468], [3.462, 0.743, 12.475], [1.164, 4.424, 10.652], [4.114, 1.768, 11.42], [0.039, 0.564, 9.738], [9.567, 6.902, 5.824], [9.394, 4.334, 9.767], [0.498, 1.156, 15.138], [8.129, 7.379, 12.604], [9.976, 4.324, 5.793], [4.895, 9.647, 8.513], [7.15, 6.618, 8.426], [6.222, 2.207, 5.631], [1.74, 7.25, 13.111], [1.501, 7.477, 10.597], [7.487, 4.775, 5.359], [0.604, 3.731, 7.917], [3.409, 4.463, 6.351], [5.507, 8.925, 7.194], [6.265, 3.812, 5.918], [5.952, 3.888, 11.622], [3.961, 7.984, 11.824], [0.049, 7.833, 8.214], [6.855, 10.119, 10.402], [2.859, 7.511, 6.813], [9.028, 6.178, 11.94], [9.984, 9.557, 6.213], [8.352, 7.109, 14.187], [9.77, 0.587, 6.706], [8.986, 3.303, 21.031], [1.994, 8.554, 21.038], [7.237, 9.967, 21.516], [3.737, 0.908, 23.045], [3.774, 7.147, 19.17], [2.585, 3.335, 15.244], [1.972, 3.032, 18.833], [5.488, 2.054, 22.619], [0.32, 1.969, 18.89], [9.309, 4.917, 14.671], [3.742, 8.599, 22.996], [3.889, 0.678, 17.814], [5.528, 1.724, 17.426], [1.99, 5.832, 21.228], [7.24, 6.158, 23.04], [0.306, 9.56, 19.332], [7.238, 4.717, 21.515], [1.989, 3.304, 21.034], [1.956, 7.021, 17.395], [5.492, 3.301, 21.032], [3.738, 9.966, 21.52], [1.636, 8.528, 15.015], [8.988, 8.552, 21.034], [8.978, 3.038, 15.481], [0.24, 6.158, 23.043], [5.487, 0.58, 21.231], [7.239, 0.909, 23.041], [0.224, 7.081, 19.27], [5.557, 4.353, 14.91], [1.96, 3.889, 13.353], [8.988, 2.055, 22.616], [3.74, 3.349, 22.99], [5.322, 7.21, 17.045], [1.991, 7.303, 22.62], [1.989, 0.581, 21.23], [0.238, 0.909, 23.043], [3.74, 6.156, 23.041], [4.469, 2.582, 14.707], [1.914, 4.45, 17.228], [3.754, 4.485, 19.222], [0.239, 9.968, 21.519], [3.739, 4.717, 21.514], [7.363, 5.677, 17.647], [4.854, 7.295, 14.353], [5.587, 3.103, 18.918], [5.476, 8.242, 18.989], [7.202, 5.561, 15.523], [0.59, 2.705, 15.69], [2.754, 2.025, 16.923], [5.49, 7.304, 22.616], [1.989, 2.054, 22.618], [0.238, 8.6, 22.994], [9.018, 8.422, 18.851], [3.744, 1.962, 19.306], [7.275, 4.458, 19.316], [8.989, 0.578, 21.228], [1.88, 8.297, 19.047], [5.487, 8.552, 21.032], [7.279, 0.415, 17.673], [7.228, 9.68, 19.419], [5.49, 5.829, 21.226], [8.695, 9.593, 17.342], [7.236, 8.6, 22.991], [0.268, 4.463, 19.345], [7.239, 3.351, 22.992], [6.514, 10.492, 15.629], [0.236, 3.351, 22.99], [0.238, 4.719, 21.516], [8.989, 7.304, 22.619], [8.99, 5.831, 21.228], [3.492, 9.723, 19.271], [9.079, 2.916, 18.899], [6.518, 7.401, 12.291], [5.624, 4.489, 17.297], [0.246, 5.77, 17.771], [3.714, 4.998, 15.476], [1.842, 9.61, 12.924], [7.082, 2.843, 14.719], [1.793, 1.202, 14.077], [3.66, 5.77, 17.61], [8.36, 5.858, 14.769], [6.143, 1.122, 14.029], [9.057, 4.329, 17.322], [2.347, 0.355, 13.15], [1.959, 9.58, 15.784], [8.568, 1.909, 17.089], [9.527, 1.234, 14.559], [0.995, -0.028, 16.143], [3.269, 9.706, 16.189], [7.295, 1.882, 19.233], [5.438, 9.699, 17.619], [5.21, 8.826, 15.678], [7.163, 7.151, 19.012], [1.696, 8.462, 13.683]]}, "run_times": ["melt and quench of 2 cells with the learned potential PET-MAD, 64 runs (166 atoms): 2,030 to 6,661 s each on 4 vCPUs (AMD EPYC, Intel Xeon).", "r²SCAN relaxation, 127 runs (166 atoms): 93 to 760 s each on 16 vCPUs (AMD EPYC, Intel Xeon).", "HSE06 single point, 4 runs (166 atoms): 392 to 608 s each on 16 vCPUs (AMD EPYC)."]}